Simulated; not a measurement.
{"formula": "PbI2", "space_group": "R-3m", "property": "electric field gradients and quadrupole couplings", "method": {"name": "r²SCAN+rVV10", "program": "dft", "known_error": "In our tests on 74 crystals, 83 quadrupole couplings of various elements lay typically 10% from the measured ones, and within 25% four times in five, though small ones can be far off."}, "notes": ["The gradients are for atoms at rest. Vzz is the tensor's principal value of largest size. A coupling is the size of eQVzz/h, for the isotope's tabulated quadrupole moment Q (Stone, IAEA, INDC(NDS)-0833, 2021).", "Spin–orbit coupling is left out, which can move the gradients at and beside Pb and I. In our tests it moved some heavy elements' by next to nothing, and Bi's in Bi₂Se₃ by over half.", "We haven't compared a gradient at Pb with measurement, so the known error doesn't cover it.", "The remaining notes are on the crystal's structure and ground state.", "Without spin–orbit coupling, the gap in r²SCAN+rVV10 of a halide of Tl or Pb is typically about 10% too narrow.", "With spin–orbit coupling a gap in r²SCAN+rVV10 is usually too narrow, so it needn't be nearer the real one than the gap without."], "values": {"sites": {"Pb": {"Vzz_1e21_V_per_m2": 1.33, "asymmetry": 0.0}, "I": {"Vzz_1e21_V_per_m2": 1.35, "asymmetry": 0.0, "Vzz_axis": "along c", "isotope": "127I", "quadrupole_coupling_size_MHz": 22.4, "highest_NQR_line_MHz": 6.72}}}, "structure": {"cell": {"a": 4.561, "c": 21.282}, "sites": [["Pb", "3a", 0, 0, 0], ["I", "6c", 0, 0, 0.245]], "relaxed_in": "r²SCAN+rVV10", "starting_structure": "a measured one from the Crystallography Open Database"}, "ground_state": {"method": "r²SCAN+rVV10", "program": "dft", "energy_above_hull_meV_per_atom": 0, "magnetic_order": "none"}, "notes_on_the_results": {"notes": ["By Löwdin's projections, I's p orbital along the axis of Vzz holds 1.76 electrons, and the two across it 1.75 each on average. These counts move charge from anions to cations, so they compare only between sites with like neighbours, and to about 0.03 electron. In our tests an imbalance of under 0.2 electron followed the gradient poorly."]}, "run_times": {"this_property": ["r²SCAN+rVV10 single point with electric field gradients (3 atoms, 320 k-points): 7 s on 4 vCPUs (AMD EPYC).", "r²SCAN+rVV10 single point (3 atoms, 320 k-points): 8 s on 4 vCPUs (AMD EPYC).", "Together these used 60 vCPU-seconds."]}}